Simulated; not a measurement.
{"formula": "CaMg2(SO4)3", "space_group": "P6_3/m", "property": "surface energy and band edges", "of": {"face": "(1 1 -2 0)", "termination": "2 O, with 2 O at 0.25 Å, S at 1.03 Å and 2 S at 1.42 Å beneath it as cut"}, "method": {"name": "r²SCAN on a slab, with HSE06 for the band edges that are marked so", "program": "dft", "known_error": "In our tests on ten faces, ionisation energies were on average 0.4 eV off in HSE06 and 0.8 in r²SCAN, and up to 1.1 and 1.7 too low (MgO), and seven faces' affinities 0.3 and 0.4 eV off on average, and up to 0.9 and 1.2; the surface energy is untested."}, "notes": ["The band edges are the crystal's own, and leave out the face's states in the gap.", "The cut isn't flat, but goes round some atoms.", "The cut breaks 7.5 Mg–O (2.02 to 2.14 Å) and 3.8 Ca–O (2.40 Å) bonds per nm², for the two new faces together.", "The slab is bare and stoichiometric. A learned potential (PET-OMat) chose its cut and starting positions, from which r²SCAN relaxed it, with its middle held. A reconstruction may have been missed.", "The remaining notes are on the crystal's structure and ground state.", "The gap in r²SCAN is typically 20 to 30% too narrow, by our tests."], "caution": "Some of these results are doubtful; see the notes after them.", "structure": {"cell": {"a": 8.323, "c": 7.381}, "sites": [["Ca", "2b", 0, 0, 0], ["Mg", "4f", "1/3", "2/3", 0.0484], ["S", "6h", 0.3624, 0.033, 0.25], ["O", "6h", 0.0441, 0.203, 0.25], ["O", "6h", 0.1254, 0.5235, 0.25], ["O", "12i", 0.1442, 0.7052, 0.5854]], "relaxed_in": "r²SCAN", "starting_structure": "a calculated one from the Materials Project", "slab": {"atoms": 180, "thickness_A": 20.8, "surface_cell": {"a": 7.38, "b": 14.42, "gamma": 90.0}}}, "values": {"surface_energy_J_per_m2": 0.68, "ionisation_energy_eV": 9.55, "electron_affinity_eV": 2.93, "ionisation_energy_hse06_eV": 10.45, "electron_affinity_hse06_eV": 2.61, "gap_at_face_eV": 5.32, "filled_surface_states_above_valence_top_eV": 1.31, "tensile_surface_stress_averaged_over_directions_N_per_m": 0.0, "outer_atoms_move_out_from_slab_middle_A": {"O": {"least": -0.28, "greatest": 0.1}}}, "ground_state": {"method": "r²SCAN", "program": "dft", "energy_above_hull_meV_per_atom": 6, "magnetic_order": "none"}, "notes_on_the_results": {"notes": ["The gap is wider than any in our tests, so the band edges may be off by more than in those."]}, "run_times": {"this_property": ["The learned potential PET-OMat, first guess at the structure, which DFT may not use (36 atoms): 12 s on 4 vCPUs (AMD EPYC).", "The learned potential PET-OMat, screening and relaxations of candidate slabs, 5 runs: from 5.0 min (at most 128 atoms, 1 face) to 19 min (at most 200 atoms, 8 faces) on 16 vCPUs (AMD EPYC), summing to 51 min.", "r²SCAN relaxation in a fixed cell, 8 runs (cell with vacuum): from 35 s (72 atoms, 6 k-points, 8 steps) to 3.5 min (180 atoms, 6 k-points, 6 steps) on 16 vCPUs (AMD EPYC), summing to 13 min.", "r²SCAN single point, 12 runs: from 18 s (72 atoms, 9 k-points, cell with vacuum) to 7.6 min (144 atoms, 35 k-points, cell with vacuum) on 16 vCPUs (AMD EPYC), summing to 21 min.", "r²SCAN single point, 4 runs (36 atoms): from 16 s (36 k-points) to 40 s (48 k-points) on 4 vCPUs (AMD EPYC), summing to 1.8 min.", "r²SCAN single point with band energies, 4 runs (cell with vacuum): from 75 s (108 atoms, 9 k-points, bands at 16 k-points) to 7.1 min (216 atoms, 6 k-points, bands at 17 k-points) on 16 vCPUs (AMD EPYC), summing to 18 min.", "r²SCAN single point with band energies (36 atoms, 3×3×3 k-mesh, bands at 1 k-point): 17 s on 4 vCPUs (AMD EPYC).", "HSE06 single point with band energies (36 atoms, 3×3×3 k-mesh, bands at 1 k-point): 39 s on 16 vCPUs (AMD EPYC).", "HSE06 single point (108 atoms, 2 k-points, cell with vacuum): 94 s on 16 vCPUs (AMD EPYC).", "Together these used 28 vCPU-hours.", "These runs were for 5 cuts of its faces together."]}}